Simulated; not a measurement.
{"formula": "RbHgAuS2", "space_group": "P2/c", "property": "band gap", "method": {"name": "HSE06, without phonons or spin–orbit coupling, but for the values that name the coupling", "program": "dft", "known_error": "In our tests on 150 semiconductors to which it gave 1 to 4 eV, HSE06 missed the measured gap by 0.3 eV on average, and was up to about 1 eV too narrow in ionic ones."}, "notes": ["HSE06's band edges were sought on its k-mesh, at points where the ground state's bands lie at or near their edges, and where its own levels pointed to a narrower gap. So a place that symmetry doesn't fix is usually taken from those bands, and is only rough.", "The change that spin–orbit coupling makes to the gap is from HSE06 made self-consistent with it.", "Coordinates of k are in the reciprocal axes of the conventional cell."], "structure": {"cell": {"a": 6.958, "b": 5.684, "c": 7.209, "beta": 107.03}, "sites": [["Rb", "2e", 0, 0.2887, 0.25], ["Hg", "2f", 0.5, 0.985, 0.25], ["Au", "2b", 0.5, 0.5, 0], ["S", "4g", 0.2682, 0.1987, 0.9398]], "relaxed_in": "r²SCAN+rVV10", "starting_structure": "a calculated one from the Alexandria database"}, "values": {"band_gap_eV": 2.44, "gap_type": "indirect", "valence_top_at": "zone-boundary point k = (0.5, 0.5, 0)", "conduction_bottom_at": "near k = (0, 0.07, 0)", "least_direct_gap_eV": 2.94, "least_direct_gap_at": "zone-boundary point k = (0, 0.5, 0)", "band_gap_with_spin_orbit_eV": 2.42, "least_direct_gap_with_spin_orbit_eV": 2.88}, "ground_state": {"method": "r²SCAN+rVV10", "program": "dft", "energy_above_hull_meV_per_atom": 20, "band_gap_eV": 1.79, "band_gap_with_spin_orbit_eV": 1.77, "magnetic_order": "none"}, "run_times": {"this_property": ["HSE06 single point with band energies, 2 runs (10 atoms): 10 s (18 k-points, bands at 3 k-points) and 41 s (36 k-points, bands at 9 k-points) on 16 vCPUs.", "HSE06+SOC single point with band energies (10 atoms, 18 k-points, bands at 3 k-points): 99 s on 16 vCPUs (Intel Xeon).", "Together these used 40 vCPU-minutes."]}}